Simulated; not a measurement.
{"formula": "Na2Sr3PaSe6", "space_group": "C2/m", "property": "magnetic ground state among collinear orders", "method": {"name": "r²SCAN+rVV10", "program": "dft", "known_error": "On compounds of Ce, Yb and the actinides in our tests, it told rightly whether a magnet has a net moment or is an antiferromagnet in 29 of 41, and gave moments to 30 of 43 that have no magnetic order. Its competing phases and elements may have used any of our builds. Put on one zero, their energies agreed within 0.13 meV per atom in nine of ten, but about one magnetic run in fifty ended in another state."}, "notes": ["The moments are spins alone, and a site's is that within a sphere whose radius is about 0.4 of its atom's shortest bond.", "The values with spin–orbit coupling rest on a further run, with no atom moved and the spins started along c. All the others leave it out.", "Few compounds of Pa have been made, so a missing competing phase is likelier than usual.", "A partly filled 5f shell has several states in r²SCAN, and a calculation can end in one that is up to 0.1 eV per atom above the lowest, with another gap and another ranking of the magnetic orders.", "The moments on protactinium are the spins alone, without the orbital moment, which opposes the spin and is usually as large or larger. The real moments on protactinium, and their order, may be quite different, or they may vanish.", "r²SCAN puts the filled 5f levels of protactinium too high and the empty ones too low, so the real gap may be much wider than r²SCAN's.", "With spin–orbit coupling a gap in r²SCAN+rVV10 is usually too narrow, so it needn't be nearer the real one than the gap without."], "caution": "Some of these results are doubtful; see the notes after them.", "structure": {"cell": {"a": 7.485, "b": 12.947, "c": 7.403, "beta": 109.6}, "sites": [["Na", "4g", 0, 0.1652, 0], ["Sr", "2c", 0, 0, 0.5], ["Sr", "4h", 0, 0.3289, 0.5], ["Pa", "2b", 0, 0.5, 0], ["Se", "4i", 0.2631, 0, 0.2371], ["Se", "8j", 0.2381, 0.3408, 0.237]], "relaxed_in": "r²SCAN+rVV10", "starting_structure": "a calculated one from the Alexandria database"}, "values": {"magnetic_order": "ferromagnetic", "kind_of_order_is_decided_in_this_method": false, "net_moment_μB_per_formula_unit": 1.0, "magnetisation_T": 0.034, "site_moments_μB": {"Pa": 0.99}, "with_spin_orbit": {"sizes_of_spin_moments_μB": {"Pa": 0.91}, "net_spin_moment_μB_per_formula_unit": 0.93}, "without_it_on_the_same_k_points": {"sizes_of_spin_moments_μB": {"Pa": 0.99}, "net_spin_moment_μB_per_formula_unit": 1.0}, "list_of_orders": [{"order": "spins opposed in none of the Pa–Pa pairs at 7.40 Å and 2/3 at 7.48 Å", "energy_meV_per_magnetic_atom": 0.0}, {"order": "spins opposed in all of the Pa–Pa pairs at 7.40 Å and none at 7.48 Å", "energy_meV_per_magnetic_atom": 0.0}, {"order": "parallel spins", "energy_meV_per_magnetic_atom": 0}, {"order": "spins opposed in all of the Pa–Pa pairs at 7.40 Å and 2/3 at 7.48 Å", "energy_meV_per_magnetic_atom": 0.3}]}, "ground_state": {"method": "r²SCAN+rVV10", "program": "dft", "energy_above_hull_meV_per_atom": 19}, "notes_on_the_results": {"notes": ["By their coarse meshes of k-points, the list's energies can be several meV off.", "The magnetic order is undecided, since the lowest states are too close to rank with confidence. One of them has opposed spins and no net moment, and the values are for another. The spins lie 7.4 Å or more apart and hardly couple, so they would be paramagnetic at all but the lowest temperatures.", "This is the lowest state found from seven collinear starts. The list's distances and energies, per Pa, are from rougher runs with fewer k-points, on the structure relaxed from parallel spins. With the full k-points, and relaxed only where that promised a gain, the best other state lies within 0.1 meV per Pa of it. The gap depends on the order: in r²SCAN+rVV10 and on the same k-points, another state, with opposed spins and no net moment, has a gap that is 0.07 eV wider. The list leaves out the state without moments, which lies at +576."]}}